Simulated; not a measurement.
{"material": "amorphous Mg₁O₀.₇₃N₀.₁₈ on monolayer WSe₂", "family": "amorphous insulators on monolayer channels", "design": {"channel": "WSe2", "host": "Mg", "guest": null, "share": 0.3, "nitrogen": 0.2}, "what": "one periodic stack of amorphous Mg₁O₀.₇₃N₀.₁₈ and monolayer WSe₂, with two interfaces", "formula": "Mg84W12H8N16O64Se24", "method": "A stack is periodic, with one perfect trigonal prismatic sheet of 12 formula units between the two faces of a film of the insulator. The film was melted and quenched alone by the learned potential PET-MAD, with every mass set to 25 u, and four hydrogens on each face, which extra anions balance (two H₂O in an oxide). Restraints kept it within 21 Å, the anions apart, and each hydrogen on an anion near its face. That potential, with D3's dispersion, laid the sheet on the film and set the stack's height. Then r²SCAN+rVV10 relaxed its atoms for up to about eight steps at Γ, and r²SCAN at one other k-point lined up the sheet and the film's middle by the potentials at their atoms. The insulator's edges are medians over 6 cells of the glass alone, which PET-MAD quenched and r²SCAN relaxed. They are from PBE0 with 1/ε∞ of exact exchange, in one snapshot of PET-MAD's zero-point and 300 K vibrations. The sheet is cut from the 2H crystal, as r²SCAN+rVV10 relaxes that. Its edges are the free sheet's in HSE06, each moved as spin–orbit coupling moves r²SCAN's. The code is our DFT code, but for the crystal, the spin–orbit shifts and the glass's ε∞, which are VASP's.", "check_against_measurements": {"summary": "This method failed its check, against 20 barriers for holes by photoemission on MoS₂ and WS₂ of one or more layers. A change of insulator was 1.31 eV off (root mean square), where 0.5 was allowed and predicting no change gives 1.28. The values were 1.0 eV off, and the worst, one each of TiO₂ and ZnO, 2.5 eV. Three changes of channel on silica were 0.95 eV off, against 0.57. Six conduction edges by internal photoemission were from 0.4 eV too low to 1.4 eV too high. These figures are from before hydrogen was tethered to the anions in the melt. The channel's gap, which the barrier for electrons subtracts, is unchecked, as are the density, the permittivity and the bonds.", "properties": {}}, "caveats": ["The barriers rest on the dipoles of the film's faces, which the potential and the assumed amount of hydrogen set, and the standard errors leave that out. The potential feels no long-range field, and nothing keeps a film unpolarised. So a stack's barriers are for the film's middle, between faces whose own can differ by 2 eV. An insulator that is grown on a sheet may meet it quite differently, and its screening of the sheet's gap isn't included.", "A stack has a gap if r²SCAN gives it over 0.3 eV at its one k-point. The others are averaged in, and the mean is unsound if they are the majority.", "By our own rule, a cell is partly crystallised if its cations' strongest Bragg peak is over half a perfect crystal's. Glassy ones have 0.15 to 0.4 of it, and some lie between.", "The hybrid's gaps of these glasses can miss those of real films by about 2 eV either way. Silica's is 9.9 eV against a measured 8.9 (Afanas'ev and Stesmans, 2000).", "The quick quench leaves defects in some films, such as molecules of water, or silicon with under four anions."], "this_stack": {"electron_barrier_ev": 1.732, "hole_barrier_ev": 0.324, "r2scan_gap_at_one_k_point_ev": 0.493}, "mean_of_all_stacks": {"electron_barrier_ev": 1.751, "hole_barrier_ev": 0.305, "percent_with_a_gap": 93.75}, "partly_crystallised": false, "strongest_bragg_peak_of_the_cations": 0.152, "closest_pair_across_without_hydrogen": {"atoms": "Se–O", "angstrom": 2.88}, "hydrogens_on_no_anion": 0, "quench_ps": 15.3, "structure_from_learned_potential": {"lattice_angstrom": [[11.424, 0.0, 0.0], [-5.712, 9.894, 0.0], [0.0, 0.0, 27.244]], "sites_fractional": [["W", 0.1662, 0.6847, 0.0533], ["Se", 0.8318, 0.3502, 0.9922], ["Se", 0.8308, 0.3511, 0.1137], ["W", 0.3318, 0.0194, 0.0539], ["Se", 0.9991, 0.6848, 0.9919], ["Se", 0.9996, 0.6868, 0.1124], ["W", 0.1651, 0.1848, 0.0535], ["Se", 0.8316, 0.8516, 0.9914], ["Se", 0.8305, 0.8501, 0.1132], ["W", 0.3322, 0.5178, 0.0534], ["Se", 0.9988, 0.1844, 0.9919], ["Se", 0.9975, 0.1831, 0.1146], ["W", 0.4989, 0.852, 0.053], ["Se", 0.1635, 0.5137, 0.9938], ["Se", 0.165, 0.5179, 0.1145], ["W", 0.4979, 0.3508, 0.0531], ["Se", 0.1664, 0.0193, 0.992], ["Se", 0.1639, 0.0178, 0.1144], ["W", 0.6641, 0.6846, 0.0522], ["Se", 0.3317, 0.3509, 0.9921], ["Se", 0.3324, 0.3521, 0.1144], ["W", 0.8314, 0.0178, 0.0528], ["Se", 0.4967, 0.6844, 0.9915], ["Se", 0.4986, 0.6856, 0.1136], ["W", 0.6644, 0.1834, 0.0533], ["Se", 0.3328, 0.8543, 0.9934], ["Se", 0.3322, 0.8513, 0.1146], ["W", 0.8314, 0.5177, 0.0525], ["Se", 0.4983, 0.1841, 0.9924], ["Se", 0.4988, 0.1853, 0.1147], ["W", 0.9987, 0.8529, 0.0524], ["Se", 0.6644, 0.5169, 0.9915], ["Se", 0.6647, 0.5186, 0.1128], ["W", 0.9976, 0.3492, 0.0538], ["Se", 0.6651, 0.018, 0.9917], ["Se", 0.6647, 0.017, 0.1141], ["N", 0.8316, 0.7316, 0.4117], ["Mg", 0.9101, 0.6329, 0.7352], ["Mg", 0.0435, 0.0912, 0.5244], ["O", 0.6336, 0.7114, 0.6061], ["O", 0.4753, 0.4269, 0.5629], ["N", 0.625, 0.306, 0.2609], ["Mg", 0.6135, 0.1145, 0.7421], ["Mg", 0.3561, 0.4406, 0.2226], ["N", 0.1688, 0.1688, 0.6806], ["O", 0.2952, 0.2578, 0.2425], ["Mg", 0.2216, 0.8907, 0.3101], ["O", 0.1631, 0.3676, 0.6006], ["Mg", 0.2475, 0.7893, 0.5726], ["Mg", 0.5196, 0.4166, 0.632], ["Mg", 0.7381, 0.1126, 0.3999], ["O", 0.2173, 0.1193, 0.5599], ["Mg", 0.9682, 0.8711, 0.8151], ["Mg", 0.2364, 0.9057, 0.4331], ["O", 0.5763, 0.2048, 0.5637], ["O", 0.7459, 0.8864, 0.2849], ["Mg", 0.4878, 0.0349, 0.4663], ["Mg", 0.8522, 0.0733, 0.2531], ["Mg", 0.5384, 0.5644, 0.724], ["O", 0.4801, 0.6133, 0.8403], ["Mg", 0.5821, 0.6929, 0.2864], ["Mg", 0.714, 0.9424, 0.4707], ["O", 0.4391, 0.1797, 0.4743], ["N", 0.613, 0.95, 0.7831], ["Mg", 0.5178, 0.1602, 0.3666], ["N", 0.5582, 0.5787, 0.2267], ["O", 0.9176, 0.2779, 0.4028], ["Mg", 0.079, 0.3996, 0.2716], ["O", 0.478, 0.4196, 0.7733], ["Mg", 0.1877, 0.106, 0.3655], ["O", 0.1612, 0.7409, 0.2658], ["O", 0.1802, 0.4269, 0.8317], ["Mg", 0.1234, 0.1313, 0.2661], ["N", 0.6807, 0.3638, 0.383], ["Mg", 0.6304, 0.3996, 0.5515], ["O", 0.449, 0.7641, 0.3134], ["Mg", 0.9546, 0.9191, 0.4463], ["Mg", 0.8525, 0.4162, 0.4225], ["N", 0.0216, 0.0814, 0.811], ["O", 0.3767, 0.193, 0.3429], ["Mg", 0.9688, 0.5104, 0.5093], ["O", 0.4191, 0.9847, 0.3998], ["N", 0.2349, 0.9213, 0.6187], ["Mg", 0.7652, 0.6669, 0.6378], ["Mg", 0.2118, 0.9168, 0.7625], ["Mg", 0.8982, 0.853, 0.2814], ["Mg", 0.9514, 0.4105, 0.7058], ["Mg", 0.804, 0.8569, 0.5635], ["Mg", 0.6402, 0.9295, 0.3275], ["O", 0.458, 0.237, 0.6601], ["O", 0.2171, 0.2852, 0.3862], ["N", 0.5928, 0.0433, 0.6723], ["Mg", 0.07, 0.3063, 0.3592], ["Mg", 0.3909, 0.9216, 0.6582], ["O", 0.645, 0.4294, 0.854], ["O", 0.1495, 0.4816, 0.712], ["Mg", 0.5323, 0.6196, 0.5426], ["O", 0.2385, 0.5102, 0.2338], ["Mg", 0.2775, 0.3291, 0.5552], ["Mg", 0.1337, 0.5336, 0.7829], ["Mg", 0.5993, 0.2009, 0.6336], ["O", 0.28, 0.71, 0.8087], ["O", 0.0839, 0.965, 0.3153], ["Mg", 0.3677, 0.5812, 0.354], ["O", 0.1515, 0.0215, 0.4306], ["Mg", 0.8048, 0.1451, 0.6734], ["Mg", 0.1546, 0.6122, 0.3905], ["O", 0.1562, 0.7861, 0.3736], ["O", 0.1725, 0.5037, 0.334], ["O", 0.8455, 0.5401, 0.2099], ["O", 0.0166, 0.2096, 0.2925], ["O", 0.6781, 0.1012, 0.4712], ["O", 0.3421, 0.2696, 0.8597], ["Mg", 0.7541, 0.324, 0.3193], ["Mg", 0.9741, 0.0267, 0.6461], ["Mg", 0.7287, 0.2453, 0.5177], ["Mg", 0.9738, 0.6086, 0.2677], ["O", 0.3227, 0.703, 0.6241], ["Mg", 0.9857, 0.2512, 0.4667], ["O", 0.5093, 0.7219, 0.7164], ["O", 0.4438, 0.4103, 0.4439], ["O", 0.7213, 0.484, 0.6149], ["Mg", 0.5912, 0.1122, 0.2601], ["O", 0.9993, 0.6139, 0.6739], ["O", 0.7636, 0.7563, 0.8063], ["O", 0.6148, 0.2123, 0.7988], ["O", 0.2234, 0.6828, 0.9016], ["Mg", 0.2087, 0.3663, 0.6706], ["Mg", 0.6431, 0.9097, 0.7072], ["Mg", 0.0561, 0.0618, 0.738], ["O", 0.1518, 0.9028, 0.8355], ["Mg", 0.6274, 0.5699, 0.8245], ["O", 0.9132, 0.0547, 0.4713], ["O", 0.9553, 0.8585, 0.5179], ["N", 0.0153, 0.8476, 0.7393], ["O", 0.9246, 0.3191, 0.5233], ["Mg", 0.0856, 0.9028, 0.5698], ["Mg", 0.2854, 0.2166, 0.4544], ["O", 0.7323, 0.6294, 0.709], ["O", 0.7502, 0.1456, 0.224], ["O", 0.414, 0.4743, 0.6699], ["Mg", 0.4462, 0.8305, 0.3889], ["O", 0.8239, 0.2347, 0.7374], ["O", 0.9461, 0.5033, 0.7712], ["Mg", 0.3304, 0.7171, 0.4845], ["Mg", 0.811, 0.3298, 0.7991], ["Mg", 0.3452, 0.4208, 0.8189], ["Mg", 0.2655, 0.8334, 0.859], ["N", 0.7623, 0.4565, 0.4956], ["Mg", 0.2761, 0.665, 0.2734], ["O", 0.8641, 0.6714, 0.3052], ["O", 0.6533, 0.1133, 0.3306], ["N", 0.8487, 0.9981, 0.7059], ["Mg", 0.6297, 0.0787, 0.8405], ["Mg", 0.3099, 0.6105, 0.8617], ["Mg", 0.3585, 0.2486, 0.7187], ["N", 0.3221, 0.8855, 0.5059], ["Mg", 0.1925, 0.6541, 0.6802], ["Mg", 0.0253, 0.2415, 0.8449], ["O", 0.3851, 0.0189, 0.265], ["O", 0.9186, 0.0671, 0.5825], ["Mg", 0.4236, 0.3758, 0.3704], ["Mg", 0.4237, 0.2208, 0.2719], ["Mg", 0.2142, 0.5436, 0.5773], ["Mg", 0.9084, 0.5038, 0.6146], ["O", 0.9699, 0.9938, 0.2265], ["Mg", 0.6685, 0.4925, 0.2416], ["Mg", 0.4677, 0.6641, 0.6461], ["O", 0.075, 0.5997, 0.5684], ["O", 0.6799, 0.7632, 0.5037], ["Mg", 0.719, 0.561, 0.3594], ["O", 0.9196, 0.4182, 0.2785], ["O", 0.8384, 0.1994, 0.8389], ["N", 0.5438, 0.572, 0.3477], ["Mg", 0.9825, 0.7748, 0.3643], ["O", 0.3458, 0.5804, 0.5252], ["O", 0.2885, 0.8292, 0.7178], ["Mg", 0.9687, 0.2644, 0.5845], ["O", 0.0308, 0.5503, 0.4439], ["Mg", 0.5865, 0.3626, 0.4497], ["Mg", 0.838, 0.0845, 0.7773], ["Mg", 0.8221, 0.8161, 0.7326], ["Mg", 0.7951, 0.3367, 0.2212], ["Mg", 0.4913, 0.2714, 0.8131], ["Mg", 0.4144, 0.7992, 0.7589], ["O", 0.1735, 0.2844, 0.4928], ["Mg", 0.3765, 0.0866, 0.5392], ["Mg", 0.647, 0.7267, 0.4025], ["Mg", 0.6179, 0.7977, 0.8171], ["Mg", 0.2025, 0.0949, 0.831], ["Mg", 0.2709, 0.1153, 0.6322], ["O", 0.879, 0.3195, 0.6372], ["Mg", 0.0709, 0.8228, 0.6675], ["N", 0.3369, 0.644, 0.4197], ["O", 0.3229, 0.1231, 0.7736], ["O", 0.9363, 0.8386, 0.6221], ["O", 0.4566, 0.9803, 0.877], ["Mg", 0.8095, 0.6682, 0.4826], ["N", 0.6495, 0.9043, 0.3998], ["Mg", 0.3148, 0.4743, 0.4582], ["H", 0.9735, 0.9768, 0.1922], ["H", 0.3402, 0.9648, 0.2365], ["H", 0.8735, 0.5903, 0.1797], ["H", 0.5916, 0.6383, 0.1963], ["H", 0.4577, 0.9938, 0.912], ["H", 0.3589, 0.2874, 0.8943], ["H", 0.1804, 0.658, 0.9329], ["H", 0.6673, 0.4272, 0.8877]]}, "structure_after_r2scan": {"lattice_angstrom": [[11.424, 0.0, 0.0], [-5.712, 9.894, 0.0], [0.0, 0.0, 27.244]], "sites_fractional": [["W", 0.1492, 0.6919, 0.0531], ["Se", 0.8149, 0.3576, 0.9924], ["Se", 0.8134, 0.3588, 0.1139], ["W", 0.3154, 0.0276, 0.0541], ["Se", 0.9831, 0.693, 0.9912], ["Se", 0.984, 0.6961, 0.1125], ["W", 0.1479, 0.1926, 0.0538], ["Se", 0.8137, 0.8594, 0.9913], ["Se", 0.8136, 0.8575, 0.1138], ["W", 0.3146, 0.5265, 0.0539], ["Se", 0.9819, 0.1925, 0.9922], ["Se", 0.9807, 0.1907, 0.1158], ["W", 0.4822, 0.86, 0.0531], ["Se", 0.1455, 0.521, 0.9937], ["Se", 0.1482, 0.5261, 0.1159], ["W", 0.4828, 0.3593, 0.0535], ["Se", 0.1501, 0.0283, 0.9918], ["Se", 0.1472, 0.0256, 0.1148], ["W", 0.6468, 0.6913, 0.0525], ["Se", 0.3151, 0.3596, 0.9926], ["Se", 0.3161, 0.3602, 0.1149], ["W", 0.8143, 0.026, 0.0533], ["Se", 0.4796, 0.6922, 0.9916], ["Se", 0.4819, 0.6935, 0.1146], ["W", 0.6467, 0.1905, 0.0536], ["Se", 0.315, 0.8619, 0.9931], ["Se", 0.3155, 0.8592, 0.115], ["W", 0.815, 0.5267, 0.0524], ["Se", 0.4814, 0.1922, 0.9921], ["Se", 0.4821, 0.1932, 0.1157], ["W", 0.982, 0.8608, 0.0521], ["Se", 0.6476, 0.5251, 0.9912], ["Se", 0.649, 0.5263, 0.1141], ["W", 0.9813, 0.3572, 0.0544], ["Se", 0.6486, 0.0261, 0.9917], ["Se", 0.6478, 0.0249, 0.1152], ["N", 0.8346, 0.7296, 0.4109], ["Mg", 0.9154, 0.6309, 0.7366], ["Mg", 0.0462, 0.0874, 0.5244], ["O", 0.6372, 0.7095, 0.6077], ["O", 0.4796, 0.4266, 0.5634], ["N", 0.6244, 0.3051, 0.2592], ["Mg", 0.6177, 0.1133, 0.7434], ["Mg", 0.357, 0.4407, 0.2235], ["N", 0.1742, 0.1655, 0.6814], ["O", 0.2948, 0.2553, 0.2398], ["Mg", 0.2249, 0.8909, 0.309], ["O", 0.1683, 0.3658, 0.6012], ["Mg", 0.2518, 0.7879, 0.5729], ["Mg", 0.5242, 0.4151, 0.6324], ["Mg", 0.742, 0.1117, 0.3991], ["O", 0.2217, 0.1174, 0.5603], ["Mg", 0.9745, 0.8701, 0.8163], ["Mg", 0.2383, 0.9024, 0.4321], ["O", 0.5806, 0.2032, 0.564], ["O", 0.7449, 0.8864, 0.2816], ["Mg", 0.4897, 0.0315, 0.4655], ["Mg", 0.8517, 0.0746, 0.2507], ["Mg", 0.5435, 0.5618, 0.7251], ["O", 0.4863, 0.6137, 0.8428], ["Mg", 0.5817, 0.6929, 0.2846], ["Mg", 0.7176, 0.939, 0.4698], ["O", 0.4419, 0.1764, 0.474], ["N", 0.6182, 0.9491, 0.7847], ["Mg", 0.519, 0.1564, 0.3652], ["N", 0.5584, 0.5783, 0.2244], ["O", 0.9209, 0.277, 0.4022], ["Mg", 0.0774, 0.3981, 0.2695], ["O", 0.4846, 0.42, 0.7756], ["Mg", 0.1892, 0.1036, 0.3646], ["O", 0.1645, 0.7429, 0.2633], ["O", 0.1863, 0.4275, 0.8343], ["Mg", 0.1234, 0.131, 0.2655], ["N", 0.6824, 0.3607, 0.382], ["Mg", 0.635, 0.3987, 0.5517], ["O", 0.4502, 0.7604, 0.3117], ["Mg", 0.9592, 0.9173, 0.4463], ["Mg", 0.8551, 0.415, 0.4225], ["N", 0.0277, 0.08, 0.8121], ["O", 0.3769, 0.1871, 0.3404], ["Mg", 0.9719, 0.5092, 0.5095], ["O", 0.4221, 0.9813, 0.3989], ["N", 0.2392, 0.9187, 0.6198], ["Mg", 0.7695, 0.6654, 0.6387], ["Mg", 0.2171, 0.9135, 0.7637], ["Mg", 0.898, 0.8536, 0.2803], ["Mg", 0.9567, 0.409, 0.7065], ["Mg", 0.8092, 0.8569, 0.5642], ["Mg", 0.6406, 0.9285, 0.3258], ["O", 0.4638, 0.2359, 0.6607], ["O", 0.219, 0.2833, 0.3831], ["N", 0.597, 0.0404, 0.6733], ["Mg", 0.0718, 0.3061, 0.3577], ["Mg", 0.3947, 0.9171, 0.6589], ["O", 0.645, 0.4278, 0.8574], ["O", 0.1554, 0.4793, 0.7134], ["Mg", 0.5359, 0.6203, 0.5438], ["O", 0.2359, 0.5087, 0.2301], ["Mg", 0.2812, 0.3257, 0.5553], ["Mg", 0.1398, 0.5322, 0.7836], ["Mg", 0.6026, 0.197, 0.634], ["O", 0.2846, 0.7094, 0.8103], ["O", 0.0838, 0.9632, 0.314], ["Mg", 0.3691, 0.5776, 0.353], ["O", 0.1552, 0.0193, 0.4294], ["Mg", 0.8094, 0.1432, 0.6745], ["Mg", 0.1565, 0.6104, 0.3893], ["O", 0.1565, 0.7835, 0.3718], ["O", 0.1744, 0.5031, 0.3313], ["O", 0.8435, 0.5412, 0.2089], ["O", 0.0155, 0.2093, 0.2904], ["O", 0.6804, 0.0984, 0.4705], ["O", 0.3465, 0.2673, 0.8613], ["Mg", 0.7556, 0.3224, 0.318], ["Mg", 0.9792, 0.0255, 0.6469], ["Mg", 0.732, 0.2425, 0.5172], ["Mg", 0.9763, 0.611, 0.2657], ["O", 0.3272, 0.7007, 0.6251], ["Mg", 0.9898, 0.2495, 0.4664], ["O", 0.5137, 0.7192, 0.7182], ["O", 0.4452, 0.4055, 0.4418], ["O", 0.7269, 0.4836, 0.6151], ["Mg", 0.5927, 0.1112, 0.2574], ["O", 0.0036, 0.61, 0.6753], ["O", 0.769, 0.7549, 0.8079], ["O", 0.6228, 0.2135, 0.8005], ["O", 0.2441, 0.6911, 0.9077], ["Mg", 0.2138, 0.3631, 0.6713], ["Mg", 0.6481, 0.9073, 0.7082], ["Mg", 0.0602, 0.0587, 0.7388], ["O", 0.1587, 0.9014, 0.838], ["Mg", 0.633, 0.5686, 0.8262], ["O", 0.9165, 0.0528, 0.471], ["O", 0.9614, 0.8612, 0.5184], ["N", 0.0211, 0.8453, 0.7408], ["O", 0.9284, 0.3174, 0.5233], ["Mg", 0.0906, 0.9018, 0.5704], ["Mg", 0.2888, 0.2134, 0.4542], ["O", 0.7372, 0.6267, 0.7101], ["O", 0.7524, 0.1485, 0.219], ["O", 0.4192, 0.4721, 0.6711], ["Mg", 0.4509, 0.8277, 0.389], ["O", 0.8292, 0.2332, 0.7385], ["O", 0.9525, 0.502, 0.7729], ["Mg", 0.3265, 0.711, 0.4836], ["Mg", 0.8191, 0.3274, 0.8], ["Mg", 0.3512, 0.4196, 0.8214], ["Mg", 0.2755, 0.8354, 0.8606], ["N", 0.7651, 0.4541, 0.4948], ["Mg", 0.2755, 0.662, 0.2728], ["O", 0.8627, 0.67, 0.303], ["O", 0.657, 0.1124, 0.3277], ["N", 0.8538, 0.9953, 0.7073], ["Mg", 0.6372, 0.0786, 0.8416], ["Mg", 0.3176, 0.6122, 0.8625], ["Mg", 0.3624, 0.2441, 0.7193], ["N", 0.3228, 0.8819, 0.5052], ["Mg", 0.1971, 0.6512, 0.6811], ["Mg", 0.0317, 0.2399, 0.8458], ["O", 0.3867, 0.0155, 0.2623], ["O", 0.9245, 0.0665, 0.5833], ["Mg", 0.4257, 0.3716, 0.3685], ["Mg", 0.4225, 0.216, 0.2693], ["Mg", 0.2188, 0.5418, 0.5778], ["Mg", 0.9134, 0.502, 0.6155], ["O", 0.9706, 0.9955, 0.2249], ["Mg", 0.6714, 0.4976, 0.2456], ["Mg", 0.4717, 0.6619, 0.6476], ["O", 0.079, 0.5972, 0.5691], ["O", 0.6857, 0.7617, 0.5049], ["Mg", 0.7213, 0.5575, 0.3596], ["O", 0.9203, 0.4198, 0.2761], ["O", 0.8456, 0.1993, 0.8412], ["N", 0.5466, 0.5683, 0.3448], ["Mg", 0.9838, 0.7741, 0.3626], ["O", 0.3492, 0.5792, 0.5251], ["O", 0.2937, 0.8258, 0.7191], ["Mg", 0.9733, 0.2629, 0.5847], ["O", 0.0354, 0.5476, 0.4439], ["Mg", 0.5882, 0.359, 0.4492], ["Mg", 0.8435, 0.0825, 0.7782], ["Mg", 0.8277, 0.8133, 0.7337], ["Mg", 0.7939, 0.3398, 0.2198], ["Mg", 0.4973, 0.2706, 0.8143], ["Mg", 0.4203, 0.7978, 0.7603], ["O", 0.1777, 0.2817, 0.4925], ["Mg", 0.3803, 0.0841, 0.5387], ["Mg", 0.6525, 0.7267, 0.3992], ["Mg", 0.6252, 0.798, 0.8188], ["Mg", 0.2089, 0.0935, 0.8319], ["Mg", 0.2767, 0.1135, 0.6324], ["O", 0.8863, 0.3185, 0.6382], ["Mg", 0.0754, 0.8206, 0.6685], ["N", 0.3388, 0.6407, 0.4186], ["O", 0.3307, 0.121, 0.7751], ["O", 0.9409, 0.8366, 0.6231], ["O", 0.4656, 0.9779, 0.8791], ["Mg", 0.8086, 0.6654, 0.4821], ["N", 0.655, 0.9036, 0.3979], ["Mg", 0.3211, 0.4734, 0.4578], ["H", 0.985, 0.9803, 0.1914], ["H", 0.3384, 0.9515, 0.2362], ["H", 0.8647, 0.596, 0.18], ["H", 0.5923, 0.6422, 0.195], ["H", 0.4676, 0.9962, 0.9136], ["H", 0.3665, 0.2851, 0.8957], ["H", 0.1522, 0.6316, 0.9175], ["H", 0.6743, 0.4225, 0.8898]]}, "definitions": "The barrier for holes is the channel's valence edge less the insulator's, and that for electrons is the insulator's conduction edge less the channel's. By our own rule, the glass's valence edge passes over one filled level for every 20 anions, which in oxides usually puts it 0.2 to 0.7 eV under the highest, and with nitrogen can put it further. Its conduction edge passes over up to as many empty levels that are spread over fewer than ten atoms.", "run_times": ["r²SCAN and HSE06 on the channel in our DFT code, 2 runs (3 to 12 atoms): 24 to 45 s each on 16 vCPUs (AMD EPYC, Intel Xeon).", "melt, quench and vibrations of the glass with PET-MAD, 6 runs (136 atoms): 2,658 to 3,147 s each on 4 vCPUs (AMD EPYC).", "r²SCAN relaxation of the glass in our DFT code, 6 runs (136 atoms): 67 to 724 s each on 16 vCPUs (AMD EPYC, Intel Xeon).", "levels of the glass in our DFT code, once with HSE06 and twice with dielectric-dependent PBE0, 6 runs (136 atoms): 313 to 885 s each on 16 vCPUs (AMD EPYC, Intel Xeon).", "melt and quench of the film with PET-MAD, 16 runs (172 atoms): 2,345 to 2,972 s each on 4 vCPUs (AMD EPYC).", "relaxation of the sheet on the film with PET-MAD and D3, 16 runs (208 atoms): 515 to 872 s each on 4 vCPUs (AMD EPYC).", "r²SCAN+rVV10 relaxation of the stack in our DFT code, 16 runs (208 atoms): 94 to 367 s each on 16 vCPUs (AMD EPYC, Intel Xeon)."]}